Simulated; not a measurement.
{"formula": "Sn4AsTe2S", "space_group": "P2/m", "property": "optical response and colour of a metal", "method": {"name": "r²SCAN+rVV10", "program": "dft", "known_error": "In our tests on 21 metals, its reflectance near 633 nm missed the measured one by 4 percentage points in the median, but by 19 to 28 in copper, TiN and AuAl₂, and in an earlier test by 38 in VN."}, "notes": ["The spectrum is that of independent particles, without local fields or spin–orbit coupling. The free electrons' damping isn't calculated, but taken as 0.1 eV. The transitions between bands are smeared by 0.1 eV, and their lifetimes, which would smooth peaks and dips, are left out.", "A reflectance is a flat surface's at normal incidence, and the colour is that of its mirror reflection in daylight. They and ε are means over polarisations. The film is free-standing and has that mean ε, and the sunlight is AM1.5G. The sphere is far smaller than the wavelength, and a value for a range is a mean over photon energy.", "The lowest plasmon is taken as the first energy at which ε₁ rises through zero with an ε₂ under 2, or under 5 if that zero is sharp. The strongest peak of energy loss can lie far higher. Over 8 eV ε₁ often grazes zero, so the plasmon can be many eV wide, and another zero could have counted. Its energy hasn't been tested against measurement."], "structure": {"cell": {"a": 7.368, "b": 4.217, "c": 7.446, "beta": 109.12}, "sites": [["Sn", "2m", 0.2585, 0, 0.7763], ["Sn", "2n", 0.2383, 0.5, 0.223], ["As", "1a", 0, 0, 0], ["Te", "1f", 0, 0.5, 0.5], ["Te", "1g", 0.5, 0, 0.5], ["S", "1e", 0.5, 0.5, 0]], "relaxed_in": "r²SCAN+rVV10", "starting_structure": "a calculated one from the Alexandria database"}, "values": {"unscreened_plasma_energy_of_free_electrons_eV": 4.17, "least_unscreened_plasma_energy_over_polarisations_eV": 4.03, "polarisation_of_plasmon_and_onset": "none, as they are those of the mean ε", "lowest_plasmon_eV": 15.46, "interband_onset_eV": null, "reflectance_percent": {"450 nm": 69, "550 nm": 72, "633 nm": 70, "650 nm": 70}, "permittivity_at_633_nm": {"ε1": -9.0, "ε2": 49}, "interband_ε2": {"0.5 eV": 34, "0.75 eV": 11, "1 eV": 10, "1.25 eV": 29, "1.5 eV": 53, "2 eV": 47, "3 eV": 17, "5 eV": 3.7}, "plasmonic_quality_−ε1/ε2_at_633_nm": 0.18, "colour_CIELAB": {"L*": 87, "a*": 0, "b*": 1, "C*": 1}, "sunlight_absorbed_by_an_opaque_piece_percent": 35, "daylight_through_a_10_nm_film_percent": 10, "width_of_hyperbolic_range_eV": 0.0, "absorption_of_a_small_sphere_in_water_um2_per_um3": {"400 to 700 nm": 8.6, "700 to 1350 nm": 2.0}, "mean_interband_ε2_from_800_to_2500_nm": 24}, "ground_state": {"method": "r²SCAN+rVV10", "program": "dft", "energy_above_hull_meV_per_atom": 59, "magnetic_order": "none"}, "notes_on_the_results": {"notes": ["The free electrons' plasma energy is 4.17 eV (4.3 along b, 4.2 at 37° from a and 4.0 at 18° from c). The mean ε₁ first rises through zero at 0.80 eV, but with an ε₂ of 13 that is too damped to count as a plasmon. The lowest zero that is sharp, or has little loss, is the plasmon at 15.46 eV.", "Up to 8 eV, the mean ε₂ of the transitions between bands has local peaks of 60 at 1.7 eV and 4.8 at 7.1 eV. It is already over 1 at 0.3 eV, the lowest energy that is looked at, so no onset is given. A clear window, in which it stays under 1 just above the plasmon, is looked for only where the plasmon lies under 5 eV.", "Between 0.5 and 5 eV, a small sphere of it in water absorbs with its most prominent peak at 0.80 eV, where its cross-section for each volume is 5.9 μm² per μm³ and ε is −1.5 + 11i for the polarisation that absorbs most. By 5 eV that cross-section has risen further, to 141. The sphere's plasmon needs ε₁ near −3.5 and a small ε₂.", "From 1.72 eV to 1.83 eV, ε₁ is negative for one polarisation and positive for another, and that is the widest of several such stretches. But to count as hyperbolic it has to be larger in size than ε₂ in both, and no such range is 0.05 eV wide. Within that stretch it comes nearest at 1.79 eV, where ε is −4.2 + 53i at 27° from a and 5.1 + 62i at 46° from c."]}, "run_times": {"this_property": ["r²SCAN+rVV10 single point with independent-particle optics (8 atoms, 250 k-points, 115 bands, k·p interpolation between the k-points): 37 s on 16 vCPUs (AMD EPYC)."]}}